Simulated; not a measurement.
{"formula": "Bi6ZnO7(PO4)2", "space_group": "C2", "property": "point defect", "of": {"defect": "interstitial Zn"}, "method": {"name": "HSE06 supercell at one k-point, with the atoms held where r²SCAN left them after a search in PBEsol, and corrected for its size", "program": "VASP 6.6.1, with our DFT code for the band gap and the permittivities, and pydefect 0.10.1 for the correction", "known_error": "This sort of defect wasn't checked systematically, but donors' levels deeper than 0.1 eV were 0.3 eV from measured ones on average, and anion vacancies' 0.5 eV."}, "notes": ["Charges from +2 to 0 were calculated, in a supercell of 144 atoms whose images lie 11.2 Å apart. There, at one mean-value k-point, away from Γ, VASP relaxed seven defect structures with PBEsol, and then, with r²SCAN, the best at each charge that the defect held. A relaxation stops, often at its first step in the second functional, once it is predicted to gain under 4 meV more in the first or 8 meV in the second, and that gain is counted. One that runs out of steps may have up to 50 meV left. The size correction (after Kumagai and Oba) uses a static permittivity of 20 to 38 by axis.", "Only its likeliest places were calculated, so a lower one may have been missed. Only the nearest neighbours are listed, so longer bonds may be left out.", "In such a compound of Bi, HSE06's gap may be too wide as well as too narrow, and the levels' depths err with it.", "The remaining notes are on the crystal's structure and ground state.", "With spin–orbit coupling a gap in r²SCAN is usually too narrow, so it needn't be nearer the real one than the gap without."], "caution": "Some of these results are doubtful; see the notes after them.", "structure": {"cell": {"a": 15.232, "b": 5.456, "c": 17.123, "beta": 104.6}, "sites": [["Bi", "4c", 0.0219, 0, 0.4039], ["Bi", "4c", 0.0278, 0.543, 0.7444], ["Bi", "4c", 0.0709, 1.0072, 0.924], ["Bi", "4c", 0.0958, 0.5032, 0.0881], ["Bi", "4c", 0.1429, 0.0201, 0.244], ["Bi", "4c", 0.2083, 0.4855, 0.3904], ["Zn", "4c", 0.1893, 0.9761, 0.77], ["P", "4c", 0.1389, 0.4371, 0.5754], ["P", "4c", 0.2163, 0.4667, 0.8979], ["O", "2a", 0, 0.26, 0], ["O", "2a", 0, 0.7502, 0], ["O", "4c", 0.0229, 0.7373, 0.1612], ["O", "4c", 0.0327, 0.2333, 0.1595], ["O", "4c", 0.0516, 0.3837, 0.6044], ["O", "4c", 0.0688, 0.911, 0.7099], ["O", "4c", 0.0924, 0.7201, 0.3375], ["O", "4c", 0.0944, 0.2102, 0.3365], ["O", "4c", 0.1409, 0.2719, 0.5026], ["O", "4c", 0.1438, 0.7087, 0.5553], ["O", "4c", 0.1754, 0.6945, 0.8462], ["O", "4c", 0.176, 0.4502, 0.9706], ["O", "4c", 0.1808, 0.2386, 0.8438], ["O", "4c", 0.1795, -0.0239, 0.0835], ["O", "4c", 0.2063, 0.4034, 0.2646], ["O", "4c", 0.2222, 0.3598, 0.6449]], "relaxed_in": "r²SCAN", "starting_structure": "a calculated one from the Materials Project"}, "values": {"host_band_gap_eV": 4.06, "stable_charges": [2, 0], "further_charges_may_be_stable": true, "transition_levels": [{"charges": "+2/0", "above_valence_band_eV": 2.83, "below_conduction_band_eV": 1.23}]}, "ground_state": {"method": "r²SCAN", "program": "our DFT code", "energy_above_hull_meV_per_atom": 0, "magnetic_order": "none"}, "notes_on_the_results": {"notes": ["VASP then ran HSE06 on three of the defect's structures and on the perfect cell, with the atoms held. Those are the states that were stable in r²SCAN or might become so, and the hybrid hasn't tested any other charge. The valence-band top is the perfect cell's highest level, moved by r²SCAN's step from its k-point to the true top, and the gap of 4.1 eV is HSE06's by our DFT code. These values leave out spin–orbit coupling, which narrows the ground state's gap by 0.39 eV.", "As the Fermi level rises through the gap, the defect's charge goes from +2 to 0. (+2/0) lies 2.83 eV above the valence-band top and 1.23 eV below the conduction-band bottom. It takes more than one electron at once (negative U), and there the charge +1 lies 0.31 eV higher. No negative state was found to be stable in the gap.", "Counting from the valence-band top, the study from r²SCAN's energies, in the same gap, has (+2/+1) at 2.81 eV; (+1/0) unsettled at 3.07 eV. That study's energy at a charge of +1 isn't plain r²SCAN's, whose self-interaction tends to spread a carrier. The trapped electron's energy is taken from its orbital, as calculated in the same structure without that carrier. Not all of that study's levels are settled.", "At a charge of +2, it has 4 O at 1.95 to 2.10 Å, and 2 O atoms have moved 0.9 Å towards it. At a charge of 0, it has 4 O at 2.01 to 2.15 Å, and one Bi atom has moved 1.9 Å away from it.", "With self-interaction taken out, the study in r²SCAN traps an electron 1.25 eV from the conduction-band bottom, at a charge of +1. Methods can differ by half an eV or more on such a carrier, even on one structure.", "No run was made at a negative charge, since the search stops where PBEsol shows no level of the defect's own for more electrons, so such a state isn't ruled out.", "The remaining notes are on the crystal's structure and ground state.", "The ground state's band edges weren't searched for again with spin–orbit coupling, so its gap with that may be too wide.", "Without spin–orbit coupling, a wide gap in r²SCAN of an oxide of Bi is typically within about 10% of the measured edge of absorption."]}, "run_times": {"this_property": ["Our DFT code, r²SCAN single point, 2 runs (48 atoms): 20 s (25 k-points) and 49 s (80 k-points) on 16 vCPUs (AMD EPYC).", "Our DFT code, HSE06 single point with band energies (48 atoms, 12 k-points, bands at 5 k-points): 7.1 min on 32 vCPUs (AMD EPYC).", "Our DFT code, r²SCAN single point with band energies (48 atoms, 36 k-points, bands at 4 k-points): 28 s on 16 vCPUs (AMD EPYC).", "Our DFT code, r²SCAN DFPT Γ-point phonons, permittivity and Born charges with their ground state (48 atoms, 25 k-points, further k-points of its own for the field's response): 9.5 min on 16 vCPUs (AMD EPYC).", "pydefect, finite-size charge corrections, 15 runs: 3 to 20 s each on 4 vCPUs (AMD EPYC), summing to 93 s.", "Its runs, timed or not, include those on the perfect crystal, and the semilocal search for the defect's structures."]}}